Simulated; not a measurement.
{"formula": "Na2In2GeSe6", "space_group": "Cc", "property": "the gap in a hybrid whose exact exchange follows the crystal's screening at every distance", "method": {"name": "a range-separated dielectric-dependent hybrid, starting from the crystal as relaxed in r²SCAN+rVV10", "program": "dft", "run_in": "DD-RSH-CAM with spin–orbit coupling", "in_general": "DD-RSH-CAM (Chen et al., 2018, Phys. Rev. Materials 2, 073803) has full exact exchange at short range, and at long range a share 1/ε∞, by r²SCAN. Elements beyond Ni bring spin–orbit coupling, except beside some lanthanides. Zero-point motion is omitted. On 37 semiconductors without O or Cu, at measured cells, its mean error was 0.16 eV, and plain HSE06's 0.22. Many oxides' gaps are 0.5 to 1 eV too wide. The DFT code gives the permittivity, the screening and the levels. Our own scripts fit the range, and find the band edges, taking levels between the k-mesh's points from a like hybrid of shorter range."}, "structure": {"cell": {"a": 12.725, "b": 8.096, "c": 12.822, "beta": 108.9}, "sites": [["Na", "4a", 0, 0.0763, 0], ["Na", "4a", 0.2184, 0.3052, 0.67], ["In", "4a", 0.0364, 0.4209, 0.3135], ["In", "4a", 0.3513, 0.0644, 0.0087], ["Ge", "4a", 0.2903, 0.226, 0.2551], ["Se", "4a", 0.0185, 0.2758, 0.4854], ["Se", "4a", 0.2103, 0.0038, 0.8112], ["Se", "4a", 0.213, 0.2578, 0.0636], ["Se", "4a", 0.25, 0.4603, 0.3461], ["Se", "4a", 0.4143, 0.2005, 0.6268], ["Se", "4a", 0.4847, 0.235, 0.2999]], "relaxed_in": "r²SCAN+rVV10", "starting_structure": "a measured one from the Crystallography Open Database"}, "values": {"band_gap_by_DD-RSH-CAM_in_eV": 2.98, "excess_of_the_least_direct_gap_over_the_band_gap_by_DD-RSH-CAM_in_eV": 0, "electronic_permittivity_by_r²SCAN": 5.28, "inverse_range_of_the_screening_in_Å⁻¹": 1.13}, "notes_on_the_results": {"notes": ["The DFT code calculated the crystal as relaxed in r²SCAN+rVV10, with no atom moved, and made its orbitals self-consistent in the dielectric-dependent hybrid DD-RSH-CAM. Here its share of exact exchange falls from 100% at short range to 18.9% at long range, and the rest is PBE's. The share is half way down when two electrons are 0.42 Å apart.", "The share at long range is the inverse of the electronic permittivity, which by perturbation theory in r²SCAN is 5.28, the mean of the principal values 4.79, 5.33 and 5.73.", "The inverse range, μ = 1.13 Å⁻¹, is fitted to the screening, as calculated at 1420 wavevectors in the random-phase approximation on r²SCAN's bands.", "Band gap in DD-RSH-CAM, with spin–orbit coupling: 2.98 eV, direct, at Γ. Without the coupling the band gap is 3.07 eV. The change that the coupling makes was found on a coarser k-mesh."]}, "run_times": {"this_calculation": ["r²SCAN DFPT permittivity and Born charges with their ground state (22 atoms, 30 k-points, 75-point k-mesh for the density and further k-points of its own for the field's response): 3.0 min on 16 vCPUs (AMD EPYC).", "RPA@r²SCAN dielectric matrix at one q-point with its ground state (22 atoms, 1 k-point, 2,606 empty bands, 100 eV screening cutoff): 2.4 min on 16 vCPUs (Intel Xeon).", "DD-RSH-CAM single point (22 atoms, 18 k-points): 2.7 min on 32 vCPUs (AMD EPYC).", "DD-RSH-CAM single point (22 atoms, 9 k-points): 91 s on 16 vCPUs (AMD EPYC).", "DD-RSH-CAM's screened stand-in single point with band energies (22 atoms, 18 k-points, bands at 5 k-points): 3.1 min on 32 vCPUs (AMD EPYC).", "DD-RSH-CAM's screened stand-in single point with band energies (22 atoms, 9 k-points, bands at 6 k-points): 6.1 min on 16 vCPUs (AMD EPYC).", "r²SCAN+SOC single point with band energies (22 atoms, 15 k-points, with a search for the band edges over many further k-points): 59 s on 16 vCPUs (AMD EPYC).", "DD-RSH-CAM+SOC single point (22 atoms, 9 k-points): 8.7 min on 32 vCPUs (AMD EPYC).", "DD-RSH-CAM's screened stand-in+SOC single point with band energies (22 atoms, 9 k-points, bands at 2 k-points): 42 min on 8 vCPUs (Intel Xeon).", "Together these used 17 vCPU-hours."]}}